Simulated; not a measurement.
{"formula": "TlBiI4", "space_group": "C2/c", "property": "orbital make-up of the electronic states", "method": {"name": "r²SCAN+rVV10, with Löwdin's projections of the states", "program": "our DFT code", "known_error": "In our tests on 61 crystals, our DFT code and VASP agreed within 0.05 eV on a centre and 1 point on a share nine times in ten, but another choice of orbitals often changes a share by 10 to 60% of itself, and typically moves a centre by 0.1 eV, or by 0.3 for an early metal's d and 0.7 for a metal's p."}, "notes": ["Our DFT code projects the states on free atoms' orbitals, made orthogonal by Löwdin's method, and our own script averages over energy, so counts and shares are approximate.", "A shell's centre is the mean energy of the middle 80% of its filled states, over all its element's atoms, and its marks are the means around their 10% and 90% points. Its count includes its share of the bonds, so a formally empty shell has one too.", "Energies are from the valence-band top, and states are counted down to −17 eV. A shell may have gaps between its marks, so its centre is a mean and needn't be a level. Weight in a distant band can pull a mark far out, and the centre too.", "The shares of the highest filled and the lowest empty state are means over any states that are degenerate with them. Those within 0.3 eV can differ, since a flatter band nearby can outweigh that state.", "The rest of the states lies in shells that aren't named, such as most elements' outer s, or in no orbital, as between the atoms.", "These states are calculated without spin–orbit coupling, which would split Bi 6p, I 5p and Tl 6p.", "The remaining notes are on the crystal's structure and ground state.", "Without spin–orbit coupling, the gap in r²SCAN+rVV10 of a compound of Pb, Bi or Po can be far wider than the real one, as it is in PbTe and Bi₂Te₃.", "With spin–orbit coupling a gap in r²SCAN+rVV10 is usually too narrow, so it needn't be nearer the real one than the gap without."], "structure": {"cell": {"a": 8.673, "b": 19.326, "c": 7.416, "beta": 121.5}, "sites": [["Tl", "4e", 0, 0.1941, 0.25], ["Bi", "4e", 0, 0.4331, 0.25], ["I", "8f", 0.2465, 0.4481, 0.7358], ["I", "8f", 0.2341, 0.3271, 0.2057]], "relaxed_in": "r²SCAN+rVV10", "starting_structure": "a calculated one from the Alexandria database"}, "values": {"filled_shells": {"Tl 6s": {"electrons_per_atom": 2.0, "centre_eV": -4.08, "lower_mark_eV": -5.0, "upper_mark_eV": -0.4}, "Tl 6p": {"electrons_per_atom": 1.0, "centre_eV": null, "lower_mark_eV": null, "upper_mark_eV": -1.2}, "Bi 6s": {"electrons_per_atom": 2.0, "centre_eV": -10.49, "lower_mark_eV": -13.1, "upper_mark_eV": -4.6}, "Bi 6p": {"electrons_per_atom": 2.3, "centre_eV": null, "lower_mark_eV": null, "upper_mark_eV": -2.5}, "I 5p": {"electrons_per_atom": 5.2, "centre_eV": -1.69, "lower_mark_eV": -3.6, "upper_mark_eV": -0.7}}, "shares_within_0.3_eV_of_the_valence_band_top_percent": {"I 5p": 78, "Tl 6s": 19, "Bi 6s": 1, "Tl 6p": 1, "Bi 6p": 1, "the rest": 1}, "shares_within_0.3_eV_of_the_conduction_band_bottom_percent": {"Bi 6p": 55, "I 5p": 26, "Tl 6p": 9, "the rest": 9}, "shares_of_the_highest_filled_state_percent": {"I 5p": 78, "Tl 6s": 20, "Bi 6p": 1, "the rest": 1}, "shares_of_the_lowest_empty_state_percent": {"Bi 6p": 48, "Tl 6p": 21, "I 5p": 20, "the rest": 11}}, "ground_state": {"method": "r²SCAN+rVV10", "program": "our DFT code", "energy_above_hull_meV_per_atom": 38, "magnetic_order": "none"}, "notes_on_the_results": {"notes": ["Part of Tl 6p lies far down, among the s bands, which pull its lower mark down to −12.2 eV, and can pull its centre too, which comes out at −3.72 eV, so neither is given as a value.", "Part of Bi 6p lies far down, among the s bands, which pull its lower mark down to −10.1 eV, and can pull its centre too, which comes out at −3.78 eV, so neither is given as a value."]}, "run_times": {"this_property": ["Our DFT code, r²SCAN+rVV10 single point with density of states (12 atoms, 4×4×4 k-mesh, 9×9×9 k-mesh for the density of states): 2.1 min on 16 vCPUs (Intel Xeon)."]}}